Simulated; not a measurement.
{"formula": "BeSe", "space_group": "F-43m", "property": "relaxed structure and ground state", "method": {"name": "LDA", "program": "dft", "in_general": "The crystal is relaxed with density functional theory in a plane-wave PAW code, using LDA, the local density approximation, with spin. DFT starts from a learned potential's guess (PET-MAD or PET-OMat) where that lies near the starting structure, and from the starting structure too where the guess goes far. A few collinear magnetic orders are tried wherever a moment survives, and the relaxation keeps the starting symmetry unless such an order lowers it. All this is at 0 K, for perfectly ordered crystals, without zero-point energy, spin–orbit coupling, a Hubbard U or long-range dispersion forces.", "caveats": ["Its PAW files were made for PBE, and in tests two programs' LDA formation energies typically differed by 0.01 eV per atom, and by 0.02 in oxides."]}, "values": {"volume_Å3_per_atom": 16.4, "density_g_per_cm3": 4.45, "formation_energy_eV_per_atom": -0.821, "band_gap_eV": 2.4, "least_direct_gap_eV": 4.43, "magnetic_order": "none"}, "structure": {"cell": {"a": 5.082}, "sites": [["Be", "4a", 0, 0, 0], ["Se", "4c", 0.25, 0.25, 0.25]], "relaxed_in": "LDA", "starting_structure": "a calculated one from the Materials Project", "before_relaxation": {"space_group": "F-43m", "cell": {"a": 5.168}, "sites": [["Be", "4a", 0, 0, 0], ["Se", "4c", 0.25, 0.25, 0.25]]}}, "notes_on_the_results": {"notes": ["Relaxed BeSe: space group F-43m, 2 atoms in the primitive cell, 16.40 Å³ per atom, 4.45 g/cm³", "Neighbours: Be has 4 Se at 2.20 Å [BeSe₄ tetrahedron]. Se has 4 Be at 2.20 Å. The shortest Be–Be distance is 3.59 Å.", "Formation energy: −0.821 eV per atom, from hcp Be (space group P6_3/mmc) and trigonal Se (space group P3_121).", "Magnetism: no moments survive from a start with parallel spins.", "Band gap (LDA): 2.40 eV, indirect, from Γ to X. The least direct gap is 4.43 eV, at Γ."]}, "run_times": {"this_calculation": ["LDA single point, 2 runs (2 atoms): 1 s (7×7×7 k-mesh, spin-polarised) and 1 s (11×11×11 k-mesh) on 4 vCPUs (AMD EPYC).", "LDA relaxation (2 atoms, 7×7×7 k-mesh, 4 steps): 2 s on 4 vCPUs (AMD EPYC).", "LDA single point with band energies, 3 runs (2 atoms, 7×7×7 k-mesh): from 1 s (bands at 12 k-points) to 2 s (bands at 73 k-points) on 4 vCPUs, summing to 4 s.", "Together these used 32 vCPU-seconds."]}}